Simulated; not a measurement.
{"formula": "CuSeO3", "space_group": "C2/m", "property": "effective masses", "method": {"name": "r²SCAN+rVV10 without spin–orbit coupling or phonons, as the bare bands' conductivity masses, averaged over each edge's carriers at 300 K", "program": "The DFT code and BoltzTraP2 26.3.1"}, "notes": ["The layers lie in the ab plane.", "A carrier's mass is the harmonic mean over directions.", "The distance to the next band is the least at one k-point, among the states within 0.1 eV of the edge.", "The moments are held in their order, which a real crystal may have lost at 300 K. Another order, even of nearly the same energy, can halve or double a heavy mass.", "The remaining notes are on the crystal's structure and ground state.", "r²SCAN binds monovalent Cu in oxides too weakly against divalent Cu and the metal, by about 0.1 eV for each Cu atom in our test against measurement. So it makes Cu₂O unstable against CuO and Cu, though the real one is stable.", "Without a U, the gap in r²SCAN+rVV10 of a compound with moments on an open d shell can be several times too narrow.", "r²SCAN+rVV10 can choose the wrong magnetic order, or give one to a crystal that really has none."], "caution": "Some of these results are doubtful; see the notes after them.", "structure": {"cell": {"a": 5.229, "b": 8.18, "c": 6.496, "beta": 105.79}, "sites": [["Cu", "4g", 0, 0.1802, 0], ["Se", "4i", 0.3281, 0, 0.6892], ["O", "4i", 0.0882, 0, 0.8312], ["O", "8j", 0.0252, 0.3376, 0.7872]], "relaxed_in": "r²SCAN+rVV10", "starting_structure": "a calculated one from the Alexandria database"}, "values": {"electron_mass_mₑ": 4.5, "electron_masses_by_direction_mₑ": {"at 2° from [10−1]": 2.1, "along b": 7.9, "at 15° from [101]": 15}, "electron_mass_within_layers_mₑ": 5.0, "electron_density_of_states_mass_mₑ": 7.2, "effective_density_of_conduction_states_at_300_K_per_cm3": 4.8e+20, "distance_to_the_next_conduction_band_of_its_spin_eV": 0.07, "hole_mass_mₑ": 6.6, "hole_masses_by_direction_mₑ": {"at 4° from a": 2.7, "along b": 24, "at 4° from the normal to the ab plane": 25}, "hole_mass_within_layers_mₑ": 4.8, "hole_density_of_states_mass_mₑ": 10, "effective_density_of_valence_states_at_300_K_per_cm3": 8.2e+20, "distance_to_the_next_valence_band_of_its_spin_eV": 0.22}, "ground_state": {"method": "r²SCAN+rVV10", "program": "dft", "energy_above_hull_meV_per_atom": 36, "magnetic_order": "antiferromagnetic"}, "notes_on_the_results": {"notes": ["The gap of these bands, 1.07 eV, is well under HSE06's, 3.13, but HSE06 can overstate the gaps of such compounds, so either may be the nearer.", "The magnetic cell is twice as large as the crystal's primitive cell. That folds the bands, so the next band can be the same one, brought from another wavevector.", "The remaining notes are on the crystal's structure and ground state.", "The crystal lies 36 meV per atom above another structure of this formula, one from the Materials Project in space group Pbca."], "on_the_method": {"known_error": "We have no test on magnets or on bands as narrow as its electrons' and holes', whose masses depend strongly on the functional, and whose real carriers often hop as small polarons."}}, "run_times": {"this_property": ["r²SCAN+rVV10 single point with band energies, 6 runs (20 atoms, 147 k-points, spin-polarised): from 19 s (bands at 177 k-points) to 1.9 min (bands at 320 k-points) on 16 vCPUs, summing to 4.8 min.", "BoltzTraP2, band interpolation and Boltzmann transport (20 atoms, 8 bands, 480 irreducible k-points): 5 s on 4 vCPUs (AMD EPYC).", "Together these used 78 vCPU-minutes."]}}